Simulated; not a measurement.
{"formula": "LaPdP", "space_group": "P6_3/mmc", "property": "relaxed structure and formation energy", "method": {"name": "r²SCAN", "program": "dft", "known_error": "On compounds other than oxides and halides in our tests, it missed measured formation enthalpies by 0.06 eV per atom and volumes by 1.6% on average. Its competing phases and elements may have used any of our builds. Put on one zero, their energies agreed within 0.13 meV per atom in nine of ten, but about one magnetic run in fifty ended in another state."}, "notes": ["A learned potential took the relaxation's first steps, and DFT finished it. No distortion of lower symmetry was looked for, except any that an order of spins or orbitals brings, so the crystal may be unstable against one.", "The hull is built from a list of measured and predicted phases of these elements, in the same method. Most of those were relaxed by a learned potential and then loosely by DFT, which in a few left the potential's cell as it was.", "In our tests the cohesive energies of 22 transition metals missed by 0.4 eV per atom on average, and a compound carries its elements' errors in proportion.", "The states at the Fermi level are averaged over about 0.1 eV.", "A label such as La1 counts that element's sites, in the structure's order.", "A crystal with this formula and space group has been made, but this one began from another, predicted structure, and needn't have the same arrangement of atoms.", "The formation energy is relative to double hcp La, fcc Pd (ferromagnetic in r²SCAN, unlike the real metal; the moments lower that metal by about 10 meV per Pd atom) and black P (measured enthalpies usually start from red P or else from white P, which lies higher)."], "structure": {"cell": {"a": 4.28, "c": 15.986}, "sites": [["La", "2a", 0, 0, 0], ["La", "2b", 0, 0, 0.25], ["Pd", "4f", "1/3", "2/3", 0.1276], ["P", "4f", "1/3", "2/3", 0.6222]], "relaxed_in": "r²SCAN", "before_relaxation": {"source": "a guess, made by putting other elements into another crystal's structure, and relaxing or resizing it with learned potentials", "space_group": "P6_3/mmc", "cell": {"a": 4.285, "c": 15.944}, "sites": [["La", "2a", 0, 0, 0], ["La", "2b", 0, 0, 0.25], ["Pd", "4f", "1/3", "2/3", 0.1283], ["P", "4f", "1/3", "2/3", 0.6222]]}}, "values": {"formation_energy_eV_per_atom": -1.439, "energy_above_hull_meV_per_atom": 0, "cohesive_energy_eV_per_atom": 5.24, "band_gap_eV": 0.0, "states_at_fermi_level_per_eV_per_atom": 0.17, "unenhanced_sommerfeld_coefficient_mJ_per_K2_per_mol_of_atoms": 0.4, "density_g_per_cm3": 7.24, "volume_Å3_per_atom": 21.14, "magnetic_order": "none", "dimensions_of_bonding": 3, "is_polar": false, "nearest_neighbours_Å": {"Pd–P": 2.47, "La–P": 3.15, "La–Pd": 3.15}, "neighbours": {"La1": "6 P at 3.15 Å, 6 Pd at 3.20 Å and 2 La at 4.00 Å [LaP₆ octahedron, angles 86 to 94°]", "La2": "6 Pd at 3.15 Å, 6 P at 3.21 Å and 2 La at 4.00 Å [LaP₆ trigonal prism]", "Pd": "3 P at 2.47 Å and 6 La (3 at 3.15 and 3 at 3.20 Å) [PdP₃ trigonal plane]", "P": "3 Pd at 2.47 Å and 6 La (3 at 3.15 and 3 at 3.21 Å)"}, "shortest_distances_of_other_pairs_Å": {"Pd–Pd": 3.91}, "lowest_mixture_of_other_formulas": [{"formula": "LaP", "space_group": "Fm-3m", "share_of_atoms": 0.389, "formation_energy_eV_per_atom": -1.823, "structure_is_from": "the Materials Project"}, {"formula": "La2Pd4P3", "space_group": "I-4m2", "share_of_atoms": 0.375, "formation_energy_eV_per_atom": -1.188, "structure_is_by_analogy": true}, {"formula": "La4Pd12P", "space_group": "I4mm", "share_of_atoms": 0.236, "formation_energy_eV_per_atom": -0.875, "structure_is_by_analogy": true}], "energy_above_that_mixture_meV_per_atom": -78}, "notes_on_the_results": {"notes": ["Through its 6 P, each La shares faces with 2 La, edges with 6 La and 6 Pd, and corners with 12 La (La–P–La 134°) and 6 Pd. Through its 3 P, Pd shares edges with 6 La, and corners with 6 La and 6 Pd (Pd–P–Pd 120°).", "Another structure of this formula, one from the Materials Project in space group P6_3/mmc too, lies 4 meV per atom below the crystal, which counts as a tie, and has nearly the same volume.", "The relaxed crystal is itself among the listed phases.", "No lower state came from starting with parallel spins.", "It has no gap, as the valence and conduction bands overlap, by at least 0.48 eV."]}, "run_times": {"relaxation_and_ground_state": ["The learned potential PET-MAD, first guess at the structure, which DFT may not use (12 atoms): 10 s on 4 vCPUs (Intel Xeon).", "r²SCAN single point, 5 runs (12 atoms): from 12 s (192 k-points, light settings) to 25 s (576 k-points) on 4 vCPUs, summing to 92 s.", "r²SCAN relaxation (12 atoms, 243 k-points, 4 steps): 11 s on 16 vCPUs (AMD EPYC).", "r²SCAN single point with band energies, 2 runs (12 atoms, 243 k-points): 11 s (bands at 101 k-points) and 14 s (bands at 258 k-points) on 16 vCPUs (AMD EPYC).", "r²SCAN single point with band energies (12 atoms, 243 k-points, bands at 8 k-points): 13 s on 4 vCPUs (AMD EPYC).", "Together these used 17 vCPU-minutes."]}}